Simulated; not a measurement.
{"formula": "Cs3La(N3)6", "space_group": "P-1", "property": "band gap", "method": {"name": "HSE06, without phonons or spin–orbit coupling, but for the values that name the coupling", "program": "dft"}, "notes": ["HSE06's band edges were sought on its k-mesh, at points where the ground state's bands lie at or near their edges, and where its own levels pointed to a narrower gap. So a place that symmetry doesn't fix is usually taken from those bands, and is only rough.", "Coordinates of k are in the reciprocal axes of the conventional cell.", "The remaining notes are on the crystal's structure and ground state.", "r²SCAN makes azides too stable beside N₂. So an azide can seem stable though the real one would release energy by giving off N₂."], "structure": {"cell": {"a": 9.359, "b": 9.446, "c": 10.17, "alpha": 99.76, "beta": 110, "gamma": 102.03}, "sites": [["Cs", "2i", 0.186, 0.4104, 0.1666], ["Cs", "2i", 0.2315, 0.9661, 0.3871], ["Cs", "2i", 0.2756, 0.5987, 0.6345], ["La", "2i", 0.318, 0.1094, 0.8789], ["N", "1a", 0, 0, 0], ["N", "1e", 0.5, 0.5, 0], ["N", "2i", 0.0029, 0.8202, 0.6167], ["N", "2i", 0.0154, 0.6055, 0.323], ["N", "2i", 0.0563, 0.3335, 0.7552], ["N", "2i", 0.0523, 0.9744, 0.9119], ["N", "2i", 0.1069, 0.2795, 0.4068], ["N", "2i", 0.1133, 0.9228, 0.6396], ["N", "2i", 0.1237, 0.269, 0.8338], ["N", "2i", 0.1991, 0.7056, 0.0365], ["N", "2i", 0.28, 0.7821, 0.9968], ["N", "2i", 0.3646, 0.8606, 0.9566], ["N", "2i", 0.3597, 0.1474, 0.1629], ["N", "2i", 0.3882, 0.2685, 0.7141], ["N", "2i", 0.4475, 0.0838, 0.2206], ["N", "2i", 0.4651, 0.9796, 0.7208], ["N", "2i", 0.4584, 0.7121, 0.4265], ["N", "2i", 0.4661, 0.2779, 0.6444], ["N", "2i", 0.4764, 0.3914, 0.0397]], "relaxed_in": "r²SCAN", "starting_structure": "a measured one from the Crystallography Open Database"}, "values": {"band_gap_eV": 5.04, "gap_type": "indirect", "valence_top_at": "near k = (0.11, −0.16, 0.09)", "conduction_bottom_at": "zone-boundary point k = (0, 0.5, 0)", "least_direct_gap_eV": 5.09, "least_direct_gap_at": "Γ", "band_gap_with_spin_orbit_eV": 5.01}, "ground_state": {"method": "r²SCAN", "program": "dft", "energy_above_hull_meV_per_atom": 90, "band_gap_eV": 4.07, "magnetic_order": "none"}, "notes_on_the_results": {"notes": ["At their nearest, the two edges' k-points lie 0.30 Å⁻¹ apart.", "The gap with spin–orbit coupling is HSE06's, less the 0.03 eV that the coupling takes from the gap in r²SCAN on this structure."], "on_the_method": {"known_error": "In our tests on crystals other than halides to which it gave 4 to 6 eV, HSE06 missed 14 measured band gaps by 0.4 eV on average, nearly always too narrow, and 28 edges of absorption by as much, either way."}}, "run_times": {"this_property": ["HSE06 single point with band energies (44 atoms, 8 k-points, bands at 6 k-points): 43 s on 32 vCPUs (AMD EPYC).", "r²SCAN+SOC single point with band energies (44 atoms, 18 k-points, with a search for the band edges over many further k-points): 64 s on 16 vCPUs (AMD EPYC).", "Together these used 40 vCPU-minutes.", "Of these, the runs added for a study of the band edges with spin–orbit coupling (methods run: r²SCAN+SOC) used 17 vCPU-minutes.", "A calculation may also rest on runs that weren't added for it."]}}